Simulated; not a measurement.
{"formula": "Li3N", "space_group": "P6/mmm", "property": "an insulator's optical gap, which is its quasiparticle gap less the exciton's binding", "method": {"name": "G₀W₀ with the Bethe–Salpeter equation, starting from the crystal as relaxed in r²SCAN", "program": "dft", "as_run": ["Optical gap by G₀W₀ and the Bethe–Salpeter equation, in the DFT code, from r²SCAN's states on its structure from r²SCAN. Spin–orbit coupling, phonons and the ions' screening are left out."], "by_quantity": ["optical gap: G₀W₀ and the Bethe–Salpeter equation, for the lowest exciton, which may be dark or indirect; estimated for the indirect exciton, with the direct one at 2.34 eV"], "in_general": "The lowest singlet exciton's binding energy is taken off G₀W₀'s gap from r²SCAN, which copper can make 1 eV too low. Spin–orbit coupling, phonons and the ions' screening are left out. The result missed 45 measured optical gaps above 3 eV by 0.4 eV on average, against HSE06's 0.8. It was 0.3 eV too high in d⁰ and f⁰ oxides under 5 eV, probably partly because our basis is incomplete, and averaged 0.3 too low above 5 eV. The DFT code calculates the quasiparticle levels and solves the equation. Our own scripts extrapolate both in k-points and basis, subtract the binding from the gap, and use the Wannier–Mott formula for an exciton that is too wide.", "caveats": ["No parameter was fitted to measurement, but r²SCAN is G₀W₀'s usual start here because it came nearest to measured gaps in tests, which may have included this crystal."]}, "notes": ["Optical gap by G₀W₀ and the Bethe–Salpeter equation, in the DFT code, from r²SCAN's states on its structure from r²SCAN. Spin–orbit coupling, phonons and the ions' screening are left out."], "structure": {"cell": {"a": 3.61, "c": 3.856}, "sites": [["Li", "1a", 0, 0, 0], ["Li", "2d", "1/3", "2/3", 0.5], ["N", "1b", 0, 0, 0.5]], "relaxed_in": "r²SCAN", "starting_structure": "a measured one from the Crystallography Open Database"}, "values": {"optical_gap_by_G₀W₀_and_the_Bethe–Salpeter_equation_in_eV": "2.13 (estimated for the indirect exciton, with the direct one at 2.34 eV)", "energy_of_the_lowest_direct_exciton_by_G₀W₀_and_the_Bethe–Salpeter_equation_in_eV": 2.34, "excess_of_the_least_direct_gap_over_the_band_gap_by_G₀W₀_before_the_exciton_in_eV": 0.2, "binding_energy_of_the_exciton_that_the_optical_gap_counts_in_eV": 0.17, "band_gap_by_G₀W₀_before_the_exciton_in_eV": 2.3, "is_found_to_have_a_dark_or_weak_lowest_exciton_with_no_bright_line_within_0.4_eV_(counted_as_no_if_its_brightness_isn't_calculated)": false}, "notes_on_the_results": {"notes": ["Band gap by G₀W₀: 2.30 eV, indirect, from A to Γ. The least direct gap is 2.51 eV, at Γ.", "On r²SCAN's bands, all moved by one shift, the equation binds the lowest singlet exciton by 0.17 eV below the least direct gap, with an electronic permittivity of 4.53 in the random-phase approximation, after numerical corrections to the 0.21 and 0.19 eV that meshes of 2028 and 4335 k-points give. G₀W₀'s own levels, by a run on a coarse mesh, hardly change that.", "The lowest singlet (2 states alike) is bright.", "Optical gap: 2.13 eV, with a numerical error of about 0.06 eV. That is an estimate of the indirect exciton's energy. Only the direct exciton is calculated, which lies at 2.34 eV, and the indirect one is taken to be bound as strongly. Light makes an indirect exciton only with a phonon, so absorption begins weakly."], "on_the_method": {"caveats": ["Optical gap: 2.13 eV, with a numerical error of about 0.06 eV. That is an estimate of the indirect exciton's energy."], "uncertainty_of_the_calculation": {"optical gap": "0.06 eV"}}}, "run_times": {"this_calculation": ["G₀W₀@r²SCAN quasiparticle energies with their ground state, 6 runs (4 atoms): from 2 s (24 k-points, 106 bands, 100 eV screening cutoff) to 6.7 min (24 k-points, 1,459 bands, 600 eV screening cutoff) on 4 vCPUs (AMD EPYC), summing to 11 min.", "r²SCAN single point with band energies, 3 runs (4 atoms): from 1 s (294 k-points, bands at 68 k-points) to 2 s (10×10×10 k-mesh, bands at 32 k-points) on 4 vCPUs (AMD EPYC), summing to 5 s.", "r²SCAN DFPT permittivity and Born charges with their ground state (4 atoms, 648 k-points, 800-point k-mesh for the field's response in a reduced basis, 2,352-point k-mesh for the sum of the electric susceptibility): 24 s on 4 vCPUs (AMD EPYC).", "BSE@r²SCAN singlet and triplet excitons with their ground state and RPA screening, 5 runs (4 atoms): from 2 s (5×5×5 k-mesh, 2 valence and 1 conduction band, 35 empty bands in the screening, 50 eV screening cutoff) to 35 min (4,335 k-points, 2 valence and 1 conduction band, 35 empty bands in the screening, 50 eV screening cutoff) on 16 vCPUs, summing to 38 min.", "BSE@G₀W₀@r²SCAN singlet exciton with its quasiparticle energies and ground state (4 atoms, 5×5×5 k-mesh, 2 valence and 1 conduction band, 99 empty bands in the screening, 100 eV screening cutoff): 10 s on 16 vCPUs (Intel Xeon).", "Together these used 11 vCPU-hours."]}}